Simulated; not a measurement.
{"formula": "V", "space_group": "Im-3m", "property": "sound speeds, the Debye temperature, and rough estimates of the thermal conductivity", "method": {"name": "Christoffel's equation for sound, starting from the crystal as relaxed in rev-vdW-DF2", "program": "VASP 6.6.1", "run_in": "rev-vdW-DF2", "by_quantity": ["Debye temperature, longitudinal speed of sound, transverse speed of sound: rev-vdW-DF2, from the elastic constants"], "in_general": "The elastic constants, from strained cells in the ground state's own method, give the speeds and the Debye temperature. Cahill's model gives the conductivity of a glass, and Slack's formula a rough one for the crystal, with no scattering calculated and the anharmonicity guessed from Poisson's ratio. In our test on 51 measured crystals, with r²SCAN's elastic constants, Slack's was typically off by a factor of 2.6, either way. The ground state's own program gives the stresses. Our own scripts fit the elastic constants to them, and apply the published formulas."}, "values": {"longitudinal_sound_speed_of_a_polycrystal_in_km/s": 5.93, "shear_sound_speed_of_a_polycrystal_in_km/s": 2.07, "Debye_mean_of_the_sound_speeds_in_km/s": 2.24, "highest_sound_speed_in_any_direction_in_km/s": 6.53, "lowest_sound_speed_in_any_direction_in_km/s": 1.5, "acoustic_impedance_of_a_polycrystal_in_MRayl": 38.1, "Debye_temperature_from_the_elastic_constants_in_K": 282, "least_lattice_thermal_conductivity_at_300_K_by_Cahill's_model_in_W/(m_K)": 0.87, "lattice_thermal_conductivity_at_300_K_by_Slack's_formula_in_W/(m_K)": null}, "structure": {"cell": {"a": 2.974}, "sites": [["V", "2a", 0, 0, 0]], "relaxed_in": "rev-vdW-DF2", "starting_structure": "a measured one from the Crystallography Open Database"}, "notes_on_the_results": {"notes": ["Sound, from the elastic constants by VASP's rev-vdW-DF2: in a polycrystal 5.93 km/s lengthwise and 2.07 in shear, from a bulk modulus of 190 GPa, a shear modulus of 27.6 GPa and a density of 6.43 g/cm³. Its acoustic impedance is 38.1 MRayl.", "The three waves' speeds in km/s are 6.53, 1.50 and 1.50 along a. Over all directions they range from 1.50 to 6.53.", "Debye temperature: 282 K, from a mean speed of 2.24 km/s, which is over the single crystal's directions and weights the slowest waves most.", "Cahill's model gives 0.87 W/(m K) at 300 K for the conductivity that its lattice would have as a glass, which is roughly the least that it could have.", "In rev-vdW-DF2 it is a metal, whose electrons carry and scatter heat, so Slack's estimate is left out."]}, "run_times": {"this_calculation": ["The learned potential PET-OMat, finite-difference Hessian to precondition DFT's relaxation, 2 runs (1 atom): 1 s each on 4 vCPUs (AMD EPYC).", "VASP, rev-vdW-DF2 relaxation in a fixed cell for the elastic constants, 2 runs (1 atom, 32×32×32 k-mesh, 1 step): 1.7 to 1.9 min each on 16 vCPUs (Intel Xeon).", "Together these used 57 vCPU-minutes."]}}